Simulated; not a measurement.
{"formula": "Mo2Te3Se", "space_group": "Pm", "property": "optical response and colour of a metal", "method": {"name": "r²SCAN+rVV10", "program": "dft", "known_error": "In our tests on 21 metals, its reflectance near 633 nm missed the measured one by 4 percentage points in the median, but by 19 to 28 in copper, TiN and AuAl₂, and in an earlier test by 38 in VN."}, "notes": ["The spectrum is that of independent particles, without local fields or spin–orbit coupling. The free electrons' damping isn't calculated, but taken as 0.1 eV. The transitions between bands are smeared by 0.1 eV, and their lifetimes, which would smooth peaks and dips, are left out.", "A reflectance is a flat surface's at normal incidence, and the colour is that of its mirror reflection in daylight. They and ε are means over polarisations. The film is free-standing and has that mean ε, and the sunlight is AM1.5G. The sphere is far smaller than the wavelength, and a value for a range is a mean over photon energy. The dip is the lowest clear local minimum from 390 to 750 nm, and its place is only rough.", "Local fields would change ε most for light polarised perpendicular to its layers."], "caution": "Some of these results are doubtful; see the notes after them.", "structure": {"cell": {"a": 6.31, "b": 3.408, "c": 7.03, "beta": 90.84}, "sites": [["Mo", "1a", 0, 0, 0], ["Mo", "1b", 0.3602, 0.5, 0.0253], ["Te", "1a", 0.2647, 0, 0.3052], ["Te", "1a", 0.607, 0, 0.7964], ["Te", "1b", 0.7516, 0.5, 0.2257], ["Se", "1b", 0.0926, 0.5, 0.7542]], "relaxed_in": "r²SCAN+rVV10", "starting_structure": "a calculated one from the Open Quantum Materials Database"}, "values": {"unscreened_plasma_energy_of_free_electrons_eV": null, "polarisation_of_plasmon_and_onset": "none, as they are those of the mean ε", "lowest_plasmon_eV": null, "interband_onset_eV": null, "reflectance_percent": {"450 nm": 43, "550 nm": 39, "633 nm": 39, "650 nm": 38}, "permittivity_at_633_nm": {"ε1": 15, "ε2": 8.8}, "dip_in_reflectance": {"wavelength_nm": 720, "reflectance_percent": 35}, "interband_ε2": {"0.5 eV": 12, "0.75 eV": 14, "1 eV": 9.7, "1.25 eV": 8.7, "1.5 eV": 8.6, "2 eV": 9.2, "3 eV": 15, "5 eV": 11}, "colour_CIELAB": {"L*": 69, "a*": 0, "b*": -4, "C*": 4}, "sunlight_absorbed_by_an_opaque_piece_percent": 60, "daylight_through_a_10_nm_film_percent": 35, "width_of_hyperbolic_range_eV": 0.0, "absorption_of_a_small_sphere_in_water_um2_per_um3": {"400 to 700 nm": 6.4, "700 to 1350 nm": 3.6}, "mean_interband_ε2_from_800_to_2500_nm": 11}, "ground_state": {"method": "r²SCAN+rVV10", "program": "dft", "energy_above_hull_meV_per_atom": 28, "magnetic_order": "none"}, "notes_on_the_results": {"notes": ["In this method it is a semimetal, whose few free carriers depend on how the Fermi level is smeared. Their plasma energy comes out about 1.4 eV (1.7 at 3° from a, 1.6 along b and 0.6 nearly perpendicular to the ab plane), which is too rough to count as a value, and the plasmon gets none either.", "Up to 8 eV, the mean ε₂ of the transitions between bands has local peaks of 14 at 0.7 eV and 17 at 3.3 eV. It is already over 1 at 0.3 eV, the lowest energy that is looked at, so no onset is given.", "At 633 nm, by axis, ε is 13 + 3.6i nearly perpendicular to the ab plane, 14 + 13i along b and 17 + 9.8i at 7° from a. Depending on the polarisation, the reflectance runs from 33 to 43%, a contrast of 10 points.", "The absorption of a small sphere of it in water has no strong, clear peak between 0.5 and 5 eV, but rises to 45 μm² per μm³ by 5 eV. The sphere's plasmon needs ε₁ near −3.5 and a small ε₂.", "From 3.78 eV to 5.52 eV, ε₁ is negative for one polarisation and positive for another, and that is the widest of several such stretches. But to count as hyperbolic it has to be larger in size than ε₂ in both, and no such range is 0.05 eV wide. Within that stretch it comes nearest at 4.89 eV, where ε is −5.1 + 10i along b and 6.2 + 12i along c.", "The remaining notes are on the crystal's structure and ground state.", "Another structure of this formula, one from the Materials Project in space group P3m1, lies 7 meV per atom below the crystal."]}, "run_times": {"this_property": ["r²SCAN+rVV10 single point with independent-particle optics (6 atoms, 396 k-points, 198-point k-mesh for the optics, 100 bands, k·p interpolation between the k-points): 3.1 min on 4 vCPUs (Intel Xeon)."]}}